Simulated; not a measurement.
{"material": "amorphous Hf₆₅Mg₂₇Sr₈ oxynitride with 6% N", "nominal_atomic_percent": {"Hf": 24.98, "Mg": 10.38, "N": 3.69, "O": 57.87, "Sr": 3.07}, "how_its_cells_were_made": "The learned potential PET-MAD-S 1.6 cooled 6 melts of about 102 atoms (starting temperature 4400 K) at 96 to 98 K/ps, with its pressure corrected to DFT's, to 45% of their starting temperature, and then to 300 K in a few ps. VASP, in r²SCAN+rVV10 without spin, then relaxed each glass's atoms and volume at 0 K. Springs kept the hot anions from pairing. So fast a quench leaves more disorder than a real glass has, and the composition may really crystallise or unmix.", "cell": "Number 6 of 6. One cell's values scatter about the glass's.", "atoms_in_the_cell": {"Hf": 24, "Mg": 10, "N": 2, "O": 59, "Sr": 4}, "structure": {"method": "A learned potential's quench, last relaxed in r²SCAN+rVV10 by our DFT code.", "cubic_cell_side_angstrom": 10.945, "positions_angstrom": {"Hf": [[1.25, 1.09, 5.27], [7.22, 8.01, 10.91], [5.71, 7.99, 3.29], [8.63, 9.3, 2.63], [3.4, 10.81, 7.41], [0.32, 7.09, 4.27], [5.41, 5.66, 5.73], [10.76, 2.67, 7.67], [4.64, 4.89, 8.64], [7.11, 4.39, 0.02], [1.44, 5.69, 7.24], [1.96, 7.64, 1.3], [3.29, 3.32, 6.06], [6.24, 10.58, 5.43], [1.28, 0.65, 10.24], [1.01, 10.33, 2.57], [2.36, 4.48, 10.85], [10.4, 6.2, 9.73], [3.03, 8.52, 5.26], [2.19, 2.46, 2.29], [7.86, 5.16, 3.13], [8.03, 7.75, 5.61], [8.23, 4.8, 7.79], [8.93, 1.53, 4.32]], "Mg": [[7.18, 0.48, 1.12], [10.11, 9.01, 10.92], [0.16, 3.93, 4.34], [5.56, 8.4, 8.04], [5.6, 3.0, 3.32], [4.74, 5.85, 1.02], [4.38, 9.35, 0.48], [10.69, 5.18, 1.84], [2.85, 5.29, 3.72], [4.44, 0.36, 3.08]], "N": [[7.4, 7.72, 2.02], [6.8, 6.56, 4.48]], "O": [[1.75, 8.58, 3.55], [1.22, 6.3, 2.64], [4.41, 3.11, 7.76], [5.62, 6.44, 7.65], [3.5, 5.37, 6.68], [8.4, 0.45, 2.69], [7.19, 9.29, 4.13], [2.01, 2.92, 4.38], [10.45, 2.44, 5.41], [8.8, 6.57, 6.94], [0.65, 7.11, 8.43], [0.21, 3.33, 2.47], [2.55, 5.06, 8.94], [4.53, 4.25, 10.6], [10.75, 0.24, 4.04], [4.41, 7.76, 1.79], [8.01, 0.62, 5.75], [0.33, 7.38, 0.22], [2.34, 2.44, 0.16], [5.34, 0.09, 7.21], [2.41, 0.56, 3.42], [10.57, 4.81, 7.96], [7.94, 3.23, 3.76], [8.29, 9.81, 0.59], [4.08, 6.9, 4.43], [5.73, 1.23, 4.37], [1.54, 3.51, 6.98], [0.66, 0.86, 1.24], [5.68, 8.89, 9.96], [0.16, 10.11, 9.7], [8.8, 2.9, 7.61], [6.28, 6.23, 10.72], [8.71, 4.97, 9.77], [0.36, 4.76, 10.93], [3.83, 8.82, 7.12], [6.14, 4.68, 2.06], [1.19, 5.38, 5.09], [0.08, 2.07, 9.56], [3.2, 1.35, 6.09], [6.81, 4.38, 6.31], [2.0, 10.15, 5.91], [3.07, 0.27, 9.33], [2.35, 9.63, 0.98], [10.52, 9.02, 2.0], [8.73, 4.79, 1.35], [4.63, 9.58, 4.33], [4.19, 2.13, 2.23], [2.98, 6.43, 0.21], [9.66, 8.37, 4.57], [8.95, 7.68, 9.93], [9.81, 5.64, 3.73], [5.38, 10.71, 1.41], [0.62, 0.84, 7.2], [6.93, 8.93, 6.7], [1.35, 7.57, 6.0], [7.18, 2.32, 0.32], [6.57, 4.08, 8.95], [2.84, 4.4, 1.97], [4.51, 4.16, 4.6]], "Sr": [[4.68, 1.79, 10.8], [0.05, 9.27, 7.43], [6.59, 2.16, 7.33], [9.78, 2.55, 0.64]]}}, "density": {"method": "The volume that VASP's r²SCAN+rVV10 gave after the learned potential's quench.", "known_error": "It was 4% from the measured density (root mean square) in 45 oxide glasses and dense films.", "g_per_cm3": 7.41}, "thermal_conductivity": {"method": "Calculated by the harmonic theory of Allen and Feldman, in r²SCAN+rVV10 without spin, by our plane-wave PAW DFT code. That relaxed the cell's atoms again at its volume, to 0.003 eV/Å, and found its force constants by perturbation theory, at 500 eV and Γ. They were interpolated to 4×4×4 wavevectors, with the long-ranged forces of the Born charges. A mode's diffusivity sums its couplings to the others by the heat flux, and we gave that sum's delta function a Gaussian's standard deviation of 1.1 meV, which is four spacings of the lower half of the modes. The modes have Bose–Einstein statistics, and the structure is frozen at every temperature. Anharmonicity, the long free paths of sound waves, any electrons' heat and a film's interfaces are left out.", "known_error": "It usually reads low, and it failed its check on films. For about 55 bulk oxide glasses at room temperature, it gave a median 0.8 of the measured value, and 0.65 to 1.1 for eight in ten. About a quarter of those were measured as diffusivities, which we multiplied by our own heat capacities. For 19 oxide and nitride films the median was 0.8 too, but that range was 0.5 to 1.6, and it predicted the changes between one laboratory's films no better than assuming none. In–Zn and In–Ga–Zn oxides read 0.45 to 0.75, and no oxide of Hf or Zr could be checked. Other temperatures are nearly unchecked, and the cold values can be much lower still, as Si₃N₄'s was at 100 K.", "at_300_k_w_per_m_k": 0.716, "along_x_y_and_z_at_300_k_w_per_m_k": [0.709, 0.732, 0.707], "by_temperature_w_per_m_k": {"100 K": 0.355, "150 K": 0.489, "200 K": 0.59, "250 K": 0.664, "300 K": 0.716, "400 K": 0.781, "500 K": 0.817, "600 K": 0.838}}, "dielectric_response": {"method": "Perturbation theory in r²SCAN+rVV10 by our DFT code, on a shifted 2×2×2 mesh, with the ions' part from the harmonic modes at Γ. One soft mode can dominate that part in a cell.", "known_error": "These weren't themselves checked against measurements. In 356 oxide cells both constants were a median 2% above those of a method in VASP, whose static constant erred by about 25% against measured oxides. That one was 1.6 to 1.8 times too high for five of nine films with much La or Zr, and only 0.4 to 0.6 of the four highest measured constants, those of Nb₂O₅, SrTa₂O₆, LaLuO₃ and a bismuth borate.", "electronic_dielectric_constant": 3.83, "static_dielectric_constant": 15.0, "mean_born_charges_e": {"Hf": 4.65, "Mg": 2.07, "N": -2.85, "O": -2.32, "Sr": 2.59}}, "run_times": ["r²SCAN+rVV10 relaxation, perturbation theory with a field and Allen–Feldman sums in our DFT code (99 atoms): 804 s on 16 vCPUs (AMD EPYC)."]}